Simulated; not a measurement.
{"formula": "TaNi2Pt8", "space_group": "C2/m", "property": "plasma frequency and Fermi velocity", "method": {"name": "r²SCAN", "program": "The DFT code and BoltzTraP2 26.3.1", "known_error": "In our tests on 28 metals, its plasma frequencies missed the measured ones by 13% in the median and were mostly too high, most of all in the magnets Fe and FeSn, at 1.7 and 2.6 times the measured."}, "notes": ["BoltzTraP2 interpolated the bands from 7352 irreducible k-points. The sums over the Fermi surface are at 300 K, without spin–orbit coupling. The plasma frequency is Drude's, unscreened. All electrons are taken to have one mean free path λ, which isn't calculated. Correlations that make electrons heavier are left out.", "These are the figures of the magnetic order that is given, and can change much with that order.", "The remaining notes are on the crystal's structure and ground state.", "r²SCAN can give a metal moments that are too large, or that the real one lacks, and can choose the wrong order."], "caution": "The crystal's structure or ground state is in some doubt; see the notes after the results.", "values": {"plasma_frequency_eV": 3.03, "rms_fermi_velocity_1e5_m_per_s": 2.37, "resistivity_times_mean_free_path_1e-16_ohm_m2": 14.5, "lowest_plasma_frequency_eV": 2.77, "highest_plasma_frequency_eV": 3.16, "resistivity_times_mean_free_path_along_best_axis_1e-16_ohm_m2": 12.7, "resistivity_times_mean_free_path_along_worst_axis_1e-16_ohm_m2": 17.4, "spin_polarisation_of_current_percent": 9}, "structure": {"cell": {"a": 13.942, "b": 3.924, "c": 6.186, "beta": 106.5}, "sites": [["Ta", "2a", 0, 0, 0], ["Ni", "4i", 0.2773, 0, 0.3663], ["Pt", "4i", 0.0996, 0, 0.4502], ["Pt", "4i", 0.1826, 0, 0.9192], ["Pt", "4i", 0.3625, 0, 0.8129], ["Pt", "4i", 0.4528, 0, 0.2745]], "relaxed_in": "r²SCAN", "starting_structure": "a calculated one from the Alexandria database"}, "ground_state": {"method": "r²SCAN", "program": "dft", "energy_above_hull_meV_per_atom": 48, "magnetic_order": "ferromagnetic", "kind_of_order_is_decided_in_this_method": false}, "notes_on_the_results": {"notes": ["The plasma frequency is 3.16 eV along b, 3.14 at 6° from the normal to the ab plane and 2.77 at 6° from a, with a root mean square of 3.03.", "The resistivity times λ is 12.7 × 10⁻¹⁶ Ω m² along b, 14.1 at 3° from c and 17.4 at 3° from the normal to the bc plane, with a harmonic mean of 14.5.", "The mean plasma frequency is 2.23 eV for the majority spin and 2.04 eV for the minority spin, which add in squares. In these sums the two spins have 0.34 and 0.58 states per eV and atom, with root-mean-square velocities of 2.87 and 2.02 × 10⁵ m/s. With one relaxation time, the current's spin polarisation is 9%, in favour of the majority spin.", "The remaining notes are on the crystal's structure and ground state.", "The magnetic order is undecided, since the lowest states are too close to rank with confidence."]}, "run_times": {"this_property": ["r²SCAN single point with band energies, 33 runs (11 atoms, 640 k-points, spin-polarised): from 39 s (bands at 432 k-points) to 2.2 min (bands at 316 k-points) on 16 vCPUs, summing to 37 min.", "BoltzTraP2, band interpolation and Boltzmann transport, 4 runs (11 atoms): from 4 s (17 bands, 128 irreducible k-points) to 36 s (18 bands, 2,740 irreducible k-points) on 4 vCPUs (AMD EPYC), summing to 52 s.", "BoltzTraP2, band interpolation and Boltzmann transport (11 atoms, 18 bands, 7,352 irreducible k-points): 2.2 min on 32 vCPUs (Intel Xeon).", "Together these used 11 vCPU-hours."]}}